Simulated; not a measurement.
{"formula": "Ba2CaPd3O6", "space_group": "Fmmm", "property": "doping limits", "method": {"name": "r²SCAN supercells of the charged native defects, at one k-point, corrected for their size, and set against HSE06's band edges", "program": "VASP 6.6.1, with our DFT code for the band edges and the permittivity, and pydefect 0.10.1 for the correction", "known_error": "Where two crystals' limits differed by 0.75 eV or more, the one with the lower value had reached the higher measured carrier density in 26 of 26 p-type pairs, mostly against three oxides, and 36 of 47 n-type ones, and in wide gaps the limits can be too hopeful by 0.7 eV or more."}, "notes": ["A limit is the Fermi level at which the first of these native defects costs nothing, and says nothing of whether a dopant dissolves or is shallow.", "The remaining notes are on the crystal's structure and ground state.", "In our tests on compounds of Rh, Ir, Pd, Pt or Au with oxygen or a halogen, the gap in r²SCAN was typically 30 to 50% narrower than HSE06's, which may itself be too wide."], "caution": "Some of these results are doubtful; see the notes after them.", "structure": {"cell": {"a": 8.768, "b": 11.472, "c": 15.015}, "sites": [["Ba", "8f", 0.25, 0.25, 0.25], ["Ba", "8h", 0, 0.2319, 0], ["Ca", "8i", 0, 0, 0.3291], ["Pd", "8g", 0.3257, 0, 0], ["Pd", "16n", 0.1584, 0, 0.1516], ["O", "16m", 0, 0.1175, 0.1947], ["O", "32p", 0.1875, 0.1171, 0.3986]], "relaxed_in": "r²SCAN", "starting_structure": "a measured one from the Crystallography Open Database"}, "values": {"host_band_gap_eV": 3.06, "p_type_limit_above_valence_band_eV": -0.78, "n_type_limit_below_conduction_band_eV": 1.3, "growth_for_these_limits": "the best for each doping", "are_only_lower_bounds": true}, "ground_state": {"method": "r²SCAN", "program": "our DFT code", "energy_above_hull_meV_per_atom": 0, "magnetic_order": "none"}, "notes_on_the_results": {"notes": ["The limits are from vacancies of Ba, Ca, Pd and O; interstitial Ba, Ca, Pd and O; the antisites O on Ba, O on Ca, O on Pd, Ba on O, Ca on O and Pd on O. Net charges are in brackets, with any spin. With its electrons paired, each is taken at its usual charges, or, if it has none, at growing charges of both signs, up to one that is too great for it, and beyond 4 only as far as its ions' full charges lead. Unpaired electrons are tried where one of those states has a level for them. A listed state needn't be the defect's stable one anywhere in the gap, and at a high charge may include carriers that the host traps beside it. The supercell has 96 atoms, and its images lie 11.5 Å apart. There, at one mean-value k-point, away from Γ, VASP relaxed 108 defect structures with PBEsol, and then, with r²SCAN, each defect's best at each charge that it held. A relaxation stops, often at its first step in the second functional, once it is predicted to gain under 4 meV more in the first or 8 meV in the second, and that gain is counted. One that runs out of steps may have up to 50 meV left. The size correction (after Kumagai and Oba) uses a static permittivity of 12 to 67 by axis.", "Aligned by the mean electrostatic potential, HSE06's valence-band top lies 0.81 eV below r²SCAN's, and its conduction-band bottom 0.57 eV above r²SCAN's, whose gap is 1.68 eV with the supercell's settings. In compounds of Pd, HSE06's gap may err either way, and the limits with it, which we haven't checked. The chemical potentials are bounded by the crystal's competing phases, calculated in our DFT code with r²SCAN at 0 K, and by O₂ at 1000 K and 1 bar, with free energies from CODATA and the NIST-JANAF tables. Any lower form of its own formula is ignored.", "p-type limit: −0.78 eV, counted from the valence-band top into the gap, and so inside the band. Only with the Fermi level there would interstitial Pd (2+) cost nothing. This is in the growth that favours p-type doping most, with chemical potentials, counted from the elements at 0 K, of −4.76 eV for Ba, −5.44 eV for Ca, −0.21 eV for Pd and −1.18 eV for O, in equilibrium with solid CaPd₃O₄ from the Materials Project, solid Ba₃CaPdO₆ (structure by analogy) and solid Ba₄Pd₃O₉ (structure by analogy). The limit depends on how stable solid Ba₃CaPdO₆ and solid Ba₄Pd₃O₉ really are, for which only a predicted structure was used.", "In that growth, with the Fermi level at the valence-band top, the formation energies, in the order in which the donors would pin it, are 1.56 eV for interstitial Pd (2+), 2.31 eV for interstitial Ca (2+), 3.14 eV for Ca on O (2+), 3.25 eV for interstitial Ba (2+), 3.71 eV for Ba on O (2+), 2.13 eV for interstitial Pd (+, spin 1/2), 2.35 eV for Pd on O (+, spin 1/2), 4.13 eV for interstitial Ca (+, spin 1/2), 4.82 eV for Ca on O (+, spin 1/2) and 5.47 eV for Ba on O (+, spin 1/2). Interstitial Pd (2+) has 3 O at 2.02 to 2.41 Å, and one Ba atom has moved 0.7 Å away from it.", "n-type limit: 1.30 eV, counted from the conduction-band bottom into the gap. With the Fermi level there, the Pd vacancy (2−) costs nothing. This is in the growth that favours n-type doping most, with chemical potentials, counted from the elements at 0 K, of −4.33 eV for Ba, −4.93 eV for Ca, 0.00 eV for Pd and −1.51 eV for O, in equilibrium with elemental Pd, solid Ba₃CaPdO₆ (structure by analogy) and solid CaO from the Materials Project.", "In that growth, with the Fermi level at the conduction-band bottom, the formation energies, in the order in which the acceptors would pin it, are −2.60 eV for the Pd vacancy (2−), −2.18 eV for the Ca vacancy (2−), −2.38 eV for O on Pd (3−, spin 1/2), −1.53 eV for the Ba vacancy (2−), −2.78 eV for O on Pd (4−), −1.18 eV for interstitial O (2−), −2.15 eV for O on Ca (4−, spin 1), −0.99 eV for O on Pd (2−), −1.30 eV for O on Ca (3−, spin 1/2), −1.47 eV for O on Ba (4−, spin 1), −0.97 eV for O on Ba (3−, spin 1/2), −0.57 eV for O on Ca (2−), −0.22 eV for the Ca vacancy (−, spin 1/2), −0.82 eV for O on Ba (5−, spin 1/2), −0.02 eV for O on Ba (2−), 0.21 eV for Pd on O (3−, spin 3/2), 0.07 eV for interstitial O (−, spin 1/2), 1.58 eV for Pd on O (2−) and 1.90 eV for Pd on O (−, spin 1/2). Where a defect costs more at a greater charge, by these energies it never takes that charge with the Fermi level in the gap. Around the Pd vacancy (2−), its 4 nearest O (at first 2.04 Å away) move about 0.2 Å outwards.", "The O vacancy (2+), the O vacancy (+), O on Ba (2+), O on Ba (+), O on Ca (2+), O on Ca (+), O on Pd (2+), O on Pd (+), Ba on O (4+), Ba on O (3+), Ca on O (4+), Ca on O (3+), Pd on O (2+) and O on Pd (−) are left out, since each doesn't hold that charge here, and takes electrons from the valence band or from distant atoms. Ba on O (2−), Ba on O (−), Ca on O (2−), Ca on O (−) and Pd on O (4−) are left out, since each doesn't hold that charge here, and gives electrons to the conduction band or to distant atoms. Whether a defect holds a charge was tested only in PBEsol or r²SCAN, so a state that is left out might be held with the Fermi level between r²SCAN's band edge and HSE06's. The p-type limit lies beyond r²SCAN's own band edge, so such a state could pin the Fermi level sooner. Pd on Ba and Pd on Ca weren't calculated, being neutral at the ions' usual charges. But such an added ion may take another charge, so a limit may be too hopeful. A hole or an electron in a wide orbital that is made of a band's own states is taken to move with that band's edge from r²SCAN to HSE06. The formation energies above include that change, which is 0.57 eV for O on Ba (5−, spin 1/2). Far inside a band, a charge state that wasn't calculated can form first. So may one that the defect doesn't hold at the band's edge. Such a limit can therefore be too hopeful, by up to about 1 eV.", "A self-trapped hole in the perfect crystal, which isn't counted here, costs nothing with the Fermi level perhaps 0.30 eV above the valence-band top, so by this method it pins the Fermi level there first."]}, "run_times": {"this_property": ["Our DFT code, r²SCAN single point (24 atoms, 32 k-points): 20 s on 4 vCPUs (Intel Xeon).", "Our DFT code, HSE06 single point with band energies (24 atoms, 32 k-points, bands at 5 k-points): 2.7 min on 16 vCPUs (AMD EPYC).", "Our DFT code, r²SCAN single point with band energies (24 atoms, 63 k-points, bands at 4 k-points): 27 s on 4 vCPUs (Intel Xeon).", "Our DFT code, r²SCAN DFPT Γ-point phonons, permittivity and Born charges with their ground state (24 atoms, 45 k-points, further k-points of its own for the field's response): 1.9 min on 16 vCPUs (AMD EPYC).", "Our DFT code, r²SCAN DFPT Γ-point phonons with their ground state (24 atoms, 189 k-points): 3.7 min on 16 vCPUs (AMD EPYC).", "pydefect, finite-size charge corrections, 139 runs: 2 to 4 s each on 4 vCPUs, summing to 5.2 min.", "Its runs, timed or not, include those on the perfect crystal, and any on an element, but not those behind its hull of competing phases."]}}